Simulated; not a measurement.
{"formula": "C8H5FeNO2S", "space_group": "P2_1/m", "property": "effective masses", "method": {"name": "r²SCAN+rVV10 without spin–orbit coupling or phonons, as the bare bands' conductivity masses, averaged over each edge's carriers at 300 K", "program": "The DFT code and BoltzTraP2 26.3.1"}, "notes": ["A carrier's mass is the harmonic mean over directions.", "The distance to the next band is the least at one k-point, among the states within 0.1 eV of the edge.", "Values are capped at 50 mₑ. A heavier mass is only rough, and the interpolation's noise can make it far too light.", "Coordinates of k are in the reciprocal axes of the conventional cell.", "The remaining notes are on the crystal's structure and ground state.", "In a crystal of molecules, the gap in r²SCAN+rVV10 was typically 35 to 45% narrower than by G₀W₀ in our tests."], "caution": "Some of these results are doubtful; see the notes after them.", "values": {"electron_mass_mₑ": 7.8, "electron_masses_by_direction_mₑ": {"along [101]": 3.0, "along b": 42, "at 12° from [10−1]": "over 50"}, "electron_density_of_states_mass_mₑ": 13, "effective_density_of_conduction_states_at_300_K_per_cm3": 1.1e+21, "conduction_bottom_at": "near k = (0.17, 0, −0.2)", "distance_to_the_next_conduction_band_eV": 0.0, "hole_mass_mₑ": 13, "hole_masses_by_direction_mₑ": {"along c": 5.2, "along b": "over 50", "along a": "over 50"}, "hole_density_of_states_mass_mₑ": 14, "effective_density_of_valence_states_at_300_K_per_cm3": 1.3e+21, "valence_top_at": "zone-boundary point k = (0.5, 0, −0.5)", "distance_to_the_next_valence_band_eV": 0.0}, "structure": {"cell": {"a": 6.196, "b": 8.759, "c": 7.811, "beta": 91.02}, "sites": [["N", "2e", 0.082, 0.25, 0.0551], ["H", "2e", 0.6378, 0.25, 0.1079], ["H", "4f", 0.303, 0.596, 0.4191], ["H", "4f", 0.3419, 0.5012, 0.0937], ["Fe", "2e", 0.9413, 0.25, 0.8368], ["C", "2e", 0.1695, 0.25, 0.1896], ["C", "2e", 0.6443, 0.25, 0.9697], ["C", "4f", 0.1024, 0.1003, 0.7603], ["C", "4f", 0.3188, 0.6692, 0.3088], ["C", "4f", 0.3404, 0.6186, 0.1352], ["O", "4f", 0.2024, -0.0002, 0.712], ["S", "2e", 0.2938, 0.25, 0.3732]], "relaxed_in": "r²SCAN+rVV10", "starting_structure": "a measured one from the Crystallography Open Database"}, "ground_state": {"method": "r²SCAN+rVV10", "program": "dft", "energy_above_hull_meV_per_atom": 332, "magnetic_order": "none"}, "notes_on_the_results": {"notes": ["Electrons, whose edge lies at a point near k = (0.17, 0, −0.2): 2.95 mₑ along [101], 41.8 along b and 53 at 12° from [10−1], with a harmonic mean of 7.85. Their density-of-states mass, with all bands and valleys, is 12.6 mₑ. At the edge's own wavevector, the next band lies 0.04 eV higher. Among the states within 0.1 eV of the edge, that vertical distance falls to zero.", "Holes, whose edge lies at the zone-boundary point k = (0.5, 0, −0.5): 5.19 mₑ along c, 56 along b and 70 along a, with a harmonic mean of 13.4. Their density-of-states mass, with all bands and valleys, is 14.0 mₑ. At the edge's own wavevector, the next band lies 0.05 eV lower. Among the states within 0.1 eV of the edge, that vertical distance falls to zero.", "HSE06 puts the conduction bottom at zone-boundary point k = (0.5, 0, −0.5), so the electrons' masses may differ from these."], "on_the_method": {"known_error": "We have no test on crystals of molecules or on bands as narrow as its electrons' and holes', whose masses depend strongly on the functional, and whose real carriers often hop as small polarons."}}, "run_times": {"this_property": ["r²SCAN+rVV10 single point with band energies, 5 runs (36 atoms, 24 k-points): from 7 s (bands at 1 k-point) to 50 s (bands at 320 k-points) on 16 vCPUs (AMD EPYC), summing to 2.0 min.", "BoltzTraP2, band interpolation and Boltzmann transport (36 atoms, 8 bands, 284 irreducible k-points): 4 s on 4 vCPUs (AMD EPYC).", "Together these used 33 vCPU-minutes."]}}